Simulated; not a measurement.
{"material": "amorphous SiO₂/largely crystalline HfO₂ with an oxide layer of 50% Eu and 50% Rb", "family": "dipole layers between amorphous silica and largely crystalline hafnia", "design": {"dopant": "Eu", "codopant": "Rb", "share": 50}, "added_cations_1e14_per_cm2": {"Eu": 3.63, "Rb": 3.63}, "method": "Learned potentials made this structure. NEP89 quenched the two films, and PET-MAD relaxed them, and then, with every mass set to 25 u, melted the middle of the stack at 5000 K, held it at 3200 K for 4.5 ps, cooled it to 1400 K in 9 ps and then to 100 K, and relaxed it. r²SCAN in VASP at 420 eV (PAW, Γ point, dipole correction) then relaxed it for up to 12 steps, towards 0.12 eV/Å. Atoms tagged 0 stayed where the potentials put them, and those tagged 2 moved as one body. A threshold shift is the vacuum step of a blank, which is the same stack with a layer of HfO₂, less this stack's. The learned potential is poor for open 4f shells, so it melted Y in place of Eu, and only the DFT relaxation tells the two apart. There Eu is trivalent, with its 4f electrons held in the core, so their levels are left out of the gap. Our DFT code has no PAW file of Eu, Gd or Yb with 4f in the core, so VASP calculated these cells. The undoped ones are our DFT code's.", "check_against_measurements": "This method missed its check: for six elements, differences between mean shifts were 0.32 V off, where 0.25 was allowed and predicting no change gives 0.44. That supports a large change's direction, and not its size. The other quantities are unchecked. No measured shift was compared for Eu. No measured shift was compared for Rb.", "limits": "There is no silicon channel, gate metal or fixed charge, and the layer was put at the interface by hand. The potentials have no explicit long-range electrostatics. PET-MAD's energies favour large dipoles more than r²SCAN's do, so it probably exaggerates differences between layers. The slab's free faces can set its gap. The melt's height is fixed by an assumed volume for each oxide, which the added thickness mostly repeats.", "note": "This is one small glass. Its step scatters from glass to glass by 0.6 to 1.2 V, depending on the layer, so only the mean of many is a prediction. A state's shares are of its weight inside VASP's PAW spheres, and another division would give other shares.", "zero_of_the_shifts": "The blank only adds HfO₂ to HfO₂, which should shift nothing, yet its vacuum step lies 0.26 ± 0.05 V from that of the stack with no layer, for an unknown cause. So the zero of these shifts is unsure by about that much, and those from the blank were mostly more negative than the measured ones.", "threshold_shift_of_all_cells_V": {"mean": -1.35, "standard_error": 0.097, "cells": 124, "mean_from_the_stack_with_no_layer": -1.085}, "r2SCAN": {"vacuum_step_hafnia_less_silica_eV": -0.382, "slab_gap_eV": 3.922, "highest_filled_state_shares": {"Si": 0.0, "O": 0.8, "Hf": 0.02, "Rb": 0.02, "Eu": 0.17}, "lowest_empty_state_shares": {"Si": 0.41, "O": 0.52, "Hf": 0.02, "Rb": 0.02, "Eu": 0.03}, "threshold_shift_V": -1.244, "largest_force_left_eV_per_angstrom": 0.382, "dopants": {"Eu": {"effective_coordination_number": 5.56, "oxygen_bond_angstrom": 2.297, "share_of_its_oxygens_on_Si": 0.33, "share_of_its_oxygens_on_Hf": 0.71}, "Rb": {"effective_coordination_number": 6.58, "oxygen_bond_angstrom": 2.949, "share_of_its_oxygens_on_Si": 0.52, "share_of_its_oxygens_on_Hf": 0.48}}, "Si_O_Si_bridges": 44, "oxygens_on_one_Si": 8, "O_O_bonds": 0}, "structure_from_the_learned_potentials": {"cell_angstrom": [10.5, 10.5, 29.0], "elements": "Si Si O O Si O O Si O Si Si Si O O O O Si Si O O O O Si O O O O O Si O Si O O O O O Si O Si O Si O O O O O O O O O Si O Si Si Si Si O Si O O O O O Si Si O O O O O O Si O O O O O O Hf O O O O O Hf O O Hf O Hf O O Hf O O O Hf Hf O Hf Hf O O Hf O O O O Hf Hf O Hf Hf Hf O O O O Hf O O O O O O O Hf O Hf Hf O O Hf O O O O Hf Hf Hf O Hf O O Rb O O O Eu Rb Eu Rb O Eu O O Rb O Eu O", "tags": "1001111011100101110100101010010110101001110001111110100011100001001110101122122121122222211111211212222112122221212111122211111121222121212111221111111111111111", "positions_angstrom": [[1.204, 0.269, 14.801], [10.06, 7.42, 6.138], [2.42, 7.739, 7.276], [3.53, 8.115, 9.617], [9.027, 1.222, 11.492], [0.556, 3.483, 9.206], [6.394, 5.481, 10.18], [6.4, 3.985, 6.684], [10.5, 9.691, 14.73], [2.28, 1.418, 12.062], [7.078, 0.991, 14.043], [7.18, 6.887, 5.831], [9.618, 8.591, 7.19], [3.84, 0.961, 12.581], [2.889, 2.609, 8.2], [0.58, 9.404, 9.401], [10.24, 3.87, 10.513], [7.244, 4.268, 9.501], [6.654, 5.325, 5.742], [0.399, 5.188, 11.161], [2.307, 5.9, 5.48], [6.117, 7.909, 5.101], [4.977, 5.101, 10.967], [0.992, 3.598, 6.674], [4.065, 4.373, 9.841], [8.722, 7.001, 5.272], [9.803, 7.626, 10.786], [6.251, 1.048, 8.248], [8.091, 9.01, 7.554], [5.269, 4.317, 12.319], [3.432, 8.661, 8.126], [2.024, 0.769, 10.555], [1.327, 0.821, 13.248], [0.709, 1.144, 8.122], [6.329, 2.98, 9.938], [4.889, 4.062, 7.254], [0.327, 6.727, 11.763], [2.571, 5.163, 7.955], [4.986, 8.916, 5.726], [1.856, 7.456, 11.64], [1.566, 0.138, 9.095], [9.578, 10.188, 11.38], [0.806, 8.001, 5.234], [0.138, 6.085, 6.899], [6.625, 2.439, 6.103], [5.654, 0.441, 10.759], [8.119, 1.29, 10.152], [10.264, 6.684, 13.229], [10.067, 2.495, 11.431], [8.699, 4.279, 10.174], [3.389, 7.762, 11.173], [2.778, 10.134, 8.119], [9.674, 9.106, 10.134], [1.266, 2.675, 8.009], [3.678, 4.028, 8.32], [6.469, 0.862, 6.623], [4.283, 6.475, 11.481], [4.969, 10.384, 12.142], [6.138, 10.283, 13.29], [7.447, 4.266, 7.883], [7.717, 10.283, 6.567], [4.834, 8.659, 7.332], [3.55, 8.438, 5.039], [6.553, 1.385, 9.789], [1.484, 5.181, 6.729], [7.299, 7.582, 7.317], [2.458, 2.978, 12.226], [8.323, 9.256, 9.178], [8.178, 1.413, 12.849], [5.354, 0.035, 5.698], [4.163, 8.978, 11.972], [2.321, 7.546, 5.661], [0.095, 7.736, 16.56], [2.562, 9.782, 18.095], [3.621, 4.338, 23.91], [6.066, 7.832, 23.957], [7.646, 0.786, 20.267], [6.386, 6.08, 22.145], [7.503, 0.832, 22.425], [10.343, 2.609, 18.34], [3.665, 6.077, 21.949], [7.726, 6.31, 18.071], [2.778, 7.839, 20.163], [8.92, 9.58, 21.948], [7.504, 4.331, 22.431], [8.874, 7.832, 23.906], [3.62, 0.833, 23.9], [2.255, 7.829, 22.427], [6.062, 0.828, 23.95], [6.402, 0.688, 18.465], [7.717, 9.575, 18.066], [10.274, 5.759, 18.535], [9.032, 9.555, 19.807], [5.19, 9.381, 18.558], [8.868, 0.834, 23.902], [6.09, 2.219, 14.269], [8.885, 2.45, 19.759], [10.168, 6.08, 23.534], [2.557, 2.426, 18.122], [2.255, 4.331, 22.431], [4.92, 9.578, 23.529], [6.385, 2.582, 22.143], [1.14, 9.581, 22.147], [2.087, 4.073, 16.966], [4.908, 1.048, 19.792], [6.065, 4.327, 23.961], [2.662, 10.112, 15.188], [8.914, 2.585, 21.949], [4.917, 6.079, 23.537], [2.252, 0.832, 22.43], [3.664, 2.588, 21.951], [8.807, 6.219, 19.772], [7.506, 7.83, 22.431], [3.627, 2.684, 19.862], [1.136, 6.08, 22.14], [10.235, 9.957, 17.975], [5.197, 6.778, 18.763], [5.222, 0.924, 16.857], [1.028, 0.954, 18.528], [8.872, 4.338, 23.907], [3.668, 9.578, 21.945], [1.135, 2.581, 22.14], [2.364, 0.787, 20.242], [2.615, 5.749, 18.014], [2.443, 4.289, 20.38], [10.207, 0.796, 20.09], [6.451, 7.867, 17.661], [7.932, 7.858, 15.966], [10.167, 9.58, 23.536], [3.811, 5.846, 19.719], [0.816, 7.828, 23.957], [0.811, 0.832, 23.958], [4.917, 2.581, 23.536], [10.188, 7.948, 19.941], [0.815, 4.328, 23.957], [8.142, 4.301, 20.255], [3.624, 7.831, 23.899], [3.69, 9.71, 19.848], [10.166, 2.581, 23.534], [9.288, 9.278, 16.253], [8.23, 4.206, 15.714], [4.043, 9.886, 16.616], [6.391, 9.579, 22.137], [8.914, 6.082, 21.948], [7.867, 8.051, 13.068], [7.668, 7.937, 20.302], [0.383, 4.31, 16.125], [0.803, 1.326, 16.004], [4.152, 3.109, 13.663], [2.123, 7.229, 14.597], [1.144, 7.502, 18.436], [5.864, 4.14, 16.935], [5.067, 8.277, 16.207], [9.282, 5.916, 16.476], [8.019, 0.516, 15.299], [7.741, 2.175, 18.067], [7.975, 4.374, 13.073], [4.864, 4.116, 19.459], [9.306, 2.545, 16.309], [3.334, 4.018, 15.494]]}, "structure_after_r2SCAN": {"cell_angstrom": [10.5, 10.5, 29.0], "elements": "Si Si O O Si O O Si O Si Si Si O O O O Si Si O O O O Si O O O O O Si O Si O O O O O Si O Si O Si O O O O O O O O O Si O Si Si Si Si O Si O O O O O Si Si O O O O O O Si O O O O O O Hf O O O O O Hf O O Hf O Hf O O Hf O O O Hf Hf O Hf Hf O O Hf O O O O Hf Hf O Hf Hf Hf O O O O Hf O O O O O O O Hf O Hf Hf O O Hf O O O O Hf Hf Hf O Hf O O Rb O O O Eu Rb Eu Rb O Eu O O Rb O Eu O", "tags": "1001111011100101110100101010010110101001110001111110100011100001001110101122122121122222211111211212222112122221212111122211111121222121212111221111111111111111", "positions_angstrom": [[1.358, 0.018, 14.5], [10.06, 7.42, 6.138], [2.42, 7.739, 7.276], [3.452, 8.108, 9.608], [9.06, 1.227, 11.399], [0.587, 3.499, 9.2], [6.411, 5.458, 10.23], [6.4, 3.985, 6.684], [10.555, 9.607, 14.241], [2.329, 1.491, 11.918], [7.074, 0.939, 13.909], [7.18, 6.887, 5.831], [9.618, 8.591, 7.19], [3.883, 1.02, 12.391], [2.889, 2.609, 8.2], [0.583, 9.352, 9.354], [10.274, 3.9, 10.5], [7.264, 4.27, 9.503], [6.654, 5.325, 5.742], [0.432, 5.216, 11.134], [2.307, 5.9, 5.48], [6.117, 7.909, 5.101], [4.951, 5.116, 10.977], [0.992, 3.598, 6.674], [4.094, 4.379, 9.823], [8.722, 7.001, 5.272], [9.797, 7.632, 10.848], [6.251, 1.048, 8.248], [8.091, 9.01, 7.554], [5.148, 4.39, 12.372], [3.432, 8.661, 8.126], [2.012, 0.778, 10.474], [1.437, 0.896, 13.128], [0.709, 1.144, 8.122], [6.385, 2.967, 9.981], [4.889, 4.062, 7.254], [0.301, 6.712, 11.818], [2.571, 5.163, 7.955], [4.986, 8.916, 5.726], [1.834, 7.441, 11.706], [1.544, 0.112, 9.062], [9.652, 10.222, 11.31], [0.806, 8.001, 5.234], [0.138, 6.085, 6.899], [6.625, 2.439, 6.103], [5.752, 0.38, 10.705], [8.205, 1.294, 10.018], [10.189, 6.53, 13.265], [10.065, 2.527, 11.403], [8.749, 4.318, 10.098], [3.337, 7.785, 11.168], [2.778, 10.134, 8.119], [9.691, 9.083, 10.134], [1.266, 2.675, 8.009], [3.678, 4.028, 8.32], [6.469, 0.862, 6.623], [4.295, 6.53, 11.421], [4.974, 10.387, 12.058], [6.106, 10.22, 13.227], [7.447, 4.266, 7.883], [7.717, 10.283, 6.567], [4.834, 8.659, 7.332], [3.55, 8.438, 5.039], [6.618, 1.376, 9.769], [1.484, 5.181, 6.729], [7.299, 7.582, 7.317], [2.453, 3.05, 12.084], [8.331, 9.214, 9.181], [8.118, 1.39, 12.682], [5.354, 0.035, 5.698], [4.13, 9.007, 11.914], [2.321, 7.546, 5.661], [0.324, 7.639, 15.994], [2.815, 9.608, 17.599], [3.806, 4.139, 23.352], [6.251, 7.634, 23.399], [7.841, 0.568, 19.731], [6.571, 5.882, 21.587], [7.688, 0.634, 21.867], [10.614, 2.517, 17.889], [3.85, 5.879, 21.391], [8.052, 6.164, 17.499], [3.032, 7.686, 19.667], [9.105, 9.381, 21.39], [7.688, 4.133, 21.873], [9.059, 7.634, 23.348], [3.805, 0.635, 23.342], [2.439, 7.631, 21.869], [6.246, 0.629, 23.392], [6.633, 0.486, 17.917], [7.955, 9.396, 17.572], [10.6, 5.506, 17.936], [9.232, 9.333, 19.309], [5.43, 9.17, 18.053], [9.052, 0.636, 23.344], [6.106, 2.185, 14.1], [9.1, 2.252, 19.249], [10.353, 5.882, 22.976], [2.718, 2.234, 17.695], [2.44, 4.133, 21.873], [5.104, 9.38, 22.971], [6.57, 2.384, 21.585], [1.325, 9.382, 21.589], [1.91, 4.006, 16.985], [5.12, 0.867, 19.213], [6.25, 4.129, 23.403], [2.799, 9.777, 14.752], [9.098, 2.387, 21.391], [5.102, 5.88, 22.979], [2.436, 0.634, 21.872], [3.849, 2.39, 21.392], [9.096, 5.989, 19.192], [7.691, 7.631, 21.873], [3.851, 2.49, 19.347], [1.32, 5.881, 21.582], [10.496, 9.618, 17.606], [5.442, 6.538, 18.246], [5.414, 0.654, 16.327], [1.248, 0.75, 18.014], [9.057, 4.139, 23.349], [3.852, 9.379, 21.386], [1.319, 2.382, 21.582], [2.58, 0.574, 19.729], [2.788, 5.738, 17.613], [2.592, 4.092, 19.787], [10.388, 0.622, 19.552], [6.695, 7.66, 17.215], [8.086, 7.777, 15.472], [10.352, 9.381, 22.978], [4.017, 5.687, 19.221], [1.001, 7.63, 23.399], [0.995, 0.634, 23.4], [5.101, 2.382, 22.978], [10.362, 7.681, 19.504], [1.0, 4.13, 23.399], [8.385, 4.111, 19.699], [3.808, 7.633, 23.341], [3.935, 9.544, 19.334], [10.35, 2.382, 22.976], [9.476, 9.116, 15.829], [8.338, 4.03, 15.234], [4.27, 9.607, 16.122], [6.575, 9.38, 21.579], [9.098, 5.884, 21.39], [7.403, 7.729, 12.803], [7.859, 7.706, 19.72], [0.54, 4.069, 15.614], [1.001, 0.922, 15.838], [4.07, 3.065, 13.73], [2.618, 6.636, 14.445], [1.353, 7.504, 17.935], [6.064, 4.083, 16.571], [5.293, 8.007, 15.728], [9.538, 5.801, 15.699], [8.097, 0.411, 15.052], [7.954, 1.985, 17.584], [7.786, 4.211, 12.782], [5.056, 3.951, 19.027], [9.478, 2.378, 15.82], [3.272, 3.96, 15.545]]}, "run_times": ["melt and quench of 2 cells with the learned potential PET-MAD, 64 runs (160 atoms): 1,997 to 6,272 s each on 4 vCPUs (AMD EPYC, Intel Xeon).", "r²SCAN relaxation in VASP, 124 runs (160 atoms): 859 to 5,820 s each on 16 vCPUs (AMD EPYC, Intel Xeon).", "HSE06 single point in VASP, 4 runs (160 atoms): 1,174 to 1,704 s each on 16 vCPUs (AMD EPYC).", "r²SCAN relaxation in VASP, with no result as it passed its time limit: 24,004 s on 16 vCPUs (AMD EPYC)."]}